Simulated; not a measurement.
{"formula": "ScMg2Pt9", "space_group": "P4/mmm", "property": "electric field gradients and quadrupole couplings", "method": {"name": "r²SCAN", "program": "dft", "known_error": "These runs use's own PAW data, which differ from the ground state's."}, "notes": ["The gradients are for atoms at rest. Vzz is the tensor's principal value of largest size. A coupling is the size of eQVzz/h, for the isotope's tabulated quadrupole moment Q (Stone, IAEA, INDC(NDS)-0833, 2021). A site's number counts its element's sites in the structure's order.", "Spin–orbit coupling is left out, which can move the gradients at and beside Pt. In our tests it moved some heavy elements' by next to nothing, and Bi's in Bi₂Se₃ by over half."], "caution": "Some of these results are doubtful; see the notes after them.", "values": {"sites": {"Sc": {"Vzz_1e21_V_per_m2": -0.04, "asymmetry": 0.0, "isotope": "45Sc", "quadrupole_coupling_size_MHz": 0.234, "highest_NQR_line_MHz": 0.05}, "Mg": {"Vzz_1e21_V_per_m2": 0.06, "asymmetry": 0.0, "isotope": "25Mg", "quadrupole_coupling_size_MHz": 0.275, "highest_NQR_line_MHz": 0.083}, "Pt1": {"Vzz_1e21_V_per_m2": -11.1, "asymmetry": 0.0, "Vzz_axis": "along c"}, "Pt2": {"Vzz_1e21_V_per_m2": -4.73, "asymmetry": 0.93, "Vzz_axis": "at right angles to c"}, "Pt3": {"Vzz_1e21_V_per_m2": -3.51, "asymmetry": 0.0, "Vzz_axis": "along c"}, "Pt4": {"Vzz_1e21_V_per_m2": -6.7, "asymmetry": 0.05, "Vzz_axis": "at right angles to c"}}}, "structure": {"cell": {"a": 3.946, "c": 11.826}, "sites": [["Sc", "1a", 0, 0, 0], ["Mg", "2g", 0, 0, 0.3359], ["Pt", "1c", 0.5, 0.5, 0], ["Pt", "2e", 0, 0.5, 0.5], ["Pt", "2h", 0.5, 0.5, 0.3342], ["Pt", "4i", 0, 0.5, 0.1689]], "relaxed_in": "r²SCAN", "starting_structure": "a calculated one from the Alexandria database"}, "ground_state": {"method": "r²SCAN", "program": "dft", "energy_above_hull_meV_per_atom": 1, "magnetic_order": "none"}, "notes_on_the_results": {"notes": ["By Löwdin's projections in the DFT code, Pt1's d orbitals hold 8.98 electrons, and dxy + dx²−y² − (dxz + dyz)/2 − dz² is +0.06, with z along the axis of Vzz; Pt2's d orbitals hold 9.09 electrons, and dxy + dx²−y² − (dxz + dyz)/2 − dz² is +0.15, with z along the axis of Vzz; Pt4's d orbitals hold 9.03 electrons, and dxy + dx²−y² − (dxz + dyz)/2 − dz² is +0.11, with z along the axis of Vzz. These counts move charge from anions to cations, so they compare only between sites with like neighbours, and to about 0.03 electron. A positive imbalance makes Vzz more positive, but uneven p orbitals, which aren't counted, often outweigh it.", "The gradient at Pt1, Pt2, Pt3 and Pt4 is what is left of large parts that cancel.", "At Sc and Mg, a coarser mesh of k-points may change the gradient by up to a quarter, or by 0.04 × 10²¹ V/m² where it is small.", "We haven't compared a gradient at Pt1, Pt2, Pt3 and Pt4 with measurement, so the known error doesn't cover it.", "Where the asymmetry is near 1, Vzz's sign and axis say little."]}, "run_times": {"this_property": ["r²SCAN single point with electric field gradients (12 atoms, 1,014 k-points): 76 s on 4 vCPUs (Intel Xeon).", "r²SCAN single point with electric field gradients on a coarser k-mesh as a check (12 atoms, 486 k-points): 58 s on 4 vCPUs (Intel Xeon).", "r²SCAN single point (12 atoms, 486 k-points): 22 s on 4 vCPUs (AMD EPYC).", "Together these used 10 vCPU-minutes."]}}